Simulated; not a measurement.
{"formula": "Sc4BiSb3", "space_group": "I4/mmm", "property": "plasma frequency and Fermi velocity", "method": {"name": "r²SCAN+rVV10", "program": "The DFT code and BoltzTraP2 26.3.1", "known_error": "In our tests on 28 metals, its plasma frequencies missed the measured ones by 13% in the median and were mostly too high, most of all in the magnets Fe and FeSn, at 1.7 and 2.6 times the measured."}, "notes": ["BoltzTraP2 interpolated the bands from 13022 irreducible k-points. The sums over the Fermi surface are at 300 K, without spin–orbit coupling. The plasma frequency is Drude's, unscreened. All electrons are taken to have one mean free path λ, which isn't calculated. Correlations that make electrons heavier are left out."], "structure": {"cell": {"a": 5.892, "c": 11.774}, "sites": [["Sc", "4c", 0, 0.5, 0], ["Sc", "4e", 0, 0, 0.2529], ["Bi", "2a", 0, 0, 0], ["Sb", "2b", 0, 0, 0.5], ["Sb", "4d", 0, 0.5, 0.25]], "relaxed_in": "r²SCAN+rVV10", "starting_structure": "a calculated one from the Alexandria database"}, "values": {"plasma_frequency_eV": 2.52, "rms_fermi_velocity_1e5_m_per_s": 6.48, "resistivity_times_mean_free_path_1e-16_ohm_m2": 52.1, "lowest_plasma_frequency_eV": 2.46, "highest_plasma_frequency_eV": 2.62, "resistivity_times_mean_free_path_along_best_axis_1e-16_ohm_m2": 48.2, "resistivity_times_mean_free_path_along_worst_axis_1e-16_ohm_m2": 54.3}, "ground_state": {"method": "r²SCAN+rVV10", "program": "dft", "energy_above_hull_meV_per_atom": 5, "magnetic_order": "none"}, "notes_on_the_results": {"notes": ["The plasma frequency is 2.46 eV in the ab plane and 2.62 along c, with a root mean square of 2.52. On their own k-mesh, these sums have 0.15 states per eV and atom at the Fermi level.", "The resistivity times λ is 54.3 × 10⁻¹⁶ Ω m² in the ab plane and 48.2 along c, with a harmonic mean of 52.1."]}, "run_times": {"this_property": ["r²SCAN+rVV10 single point with band energies (8 atoms, 245 k-points, bands at 46 k-points): 14 s on 4 vCPUs (AMD EPYC).", "r²SCAN+rVV10 single point with band energies, 19 runs (8 atoms, 245 k-points): from 9 s (bands at 105 k-points) to 57 s (bands at 320 k-points) on 16 vCPUs (AMD EPYC), summing to 9.8 min.", "BoltzTraP2, band interpolation and Boltzmann transport, 5 runs (8 atoms, 7 bands): from 5 s (46 irreducible k-points) to 25 s (1,590 irreducible k-points) on 4 vCPUs (AMD EPYC), summing to 53 s.", "BoltzTraP2, band interpolation and Boltzmann transport, 2 runs (8 atoms, 7 bands): 2.0 min (4,641 irreducible k-points) and 14 min (13,022 irreducible k-points) on 32 vCPUs.", "Together these used 11 vCPU-hours."]}}